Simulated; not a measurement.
{"material": "amorphous SiO₂/largely crystalline HfO₂ with an oxide layer of 75% Dy and 25% Ge", "family": "dipole layers between amorphous silica and largely crystalline hafnia", "design": {"dopant": "Ge", "codopant": "Dy", "share": 75}, "added_cations_1e14_per_cm2": {"Dy": 5.44, "Ge": 1.81}, "method": "Learned potentials made this structure. NEP89 quenched the two films, and PET-MAD relaxed them, and then, with every mass set to 25 u, melted the middle of the stack at 5000 K, held it at 3200 K for 4.5 ps, cooled it to 1400 K in 9 ps and then to 100 K, and relaxed it. r²SCAN in our DFT code at 500 eV (PAW, Γ point, dipole correction) then relaxed it for up to 12 steps, towards 0.12 eV/Å. Atoms tagged 0 stayed where the potentials put them, and those tagged 2 moved as one body. The undoped stacks' and crystalline oxides' values were calculated beforehand in our DFT code, with the same PAW files. A threshold shift is the vacuum step of a blank, which is the same stack with a layer of HfO₂, less this stack's. The learned potential is poor for open 4f shells, so it melted Y in place of Dy, and only the DFT relaxation tells the two apart. There Dy is trivalent, with its 4f electrons held in the core, so their levels are left out of the gap.", "check_against_measurements": "This method missed its check: for six elements, differences between mean shifts were 0.32 V off, where 0.25 was allowed and predicting no change gives 0.44. That supports a large change's direction, and not its size. The other quantities are unchecked. Measured with Dy alone, in other stacks: about −0.25 V from a 1 nm cap, of which an unknown share reached the interface (Van Elshocht et al., Journal of Vacuum Science and Technology B 27, 209, 2009). No measured shift was compared for Ge.", "limits": "There is no silicon channel, gate metal or fixed charge, and the layer was put at the interface by hand. The potentials have no explicit long-range electrostatics. PET-MAD's energies favour large dipoles more than r²SCAN's do, so it probably exaggerates differences between layers. The slab's free faces can set its gap. The melt's height is fixed by an assumed volume for each oxide, which the added thickness mostly repeats.", "note": "This is one small glass. Its step scatters from glass to glass by 0.6 to 1.2 V, depending on the layer, so only the mean of many is a prediction. A state's shares are as our DFT code divides it among the atoms, and another division would give other shares.", "caution": "Some of these results are doubtful; see the notes after them.", "zero_of_the_shifts": "The blank only adds HfO₂ to HfO₂, which should shift nothing, yet its vacuum step lies 0.26 ± 0.05 V from that of the stack with no layer, for an unknown cause. So the zero of these shifts is unsure by about that much, and those from the blank were mostly more negative than the measured ones.", "threshold_shift_of_all_cells_V": {"mean": -0.312, "standard_error": 0.073, "cells": 125, "mean_from_the_stack_with_no_layer": -0.043}, "r2SCAN": {"vacuum_step_hafnia_less_silica_eV": -1.831, "slab_gap_eV": 3.927, "highest_filled_state_shares": {"Si": 0.02, "O": 0.95, "Hf": 0.0, "Dy": 0.02, "Ge": 0.0}, "lowest_empty_state_shares": {"Si": 0.0, "O": 0.41, "Hf": 0.58, "Dy": 0.01, "Ge": 0.0}, "threshold_shift_V": 0.351, "largest_force_left_eV_per_angstrom": 0.149, "dopants": {"Dy": {"effective_coordination_number": 5.37, "oxygen_bond_angstrom": 2.275, "share_of_its_oxygens_on_Si": 0.22, "share_of_its_oxygens_on_Hf": 0.67}, "Ge": {"effective_coordination_number": 3.97, "oxygen_bond_angstrom": 1.749, "share_of_its_oxygens_on_Si": 0.12, "share_of_its_oxygens_on_Hf": 0.5}}, "Si_O_Si_bridges": 45, "oxygens_on_one_Si": 6, "O_O_bonds": 0}, "structure_from_the_learned_potentials": {"cell_angstrom": [10.5, 10.5, 29.0], "elements": "Si O Si O O O O O O Si O O Si O O O Si O O O Si O O O Si O O O O O Si O Si Si Si Si Si Si O O O O O Si Si O O O Si O O Si O Si Si O O Si O Si O O O O Si O O O O O Si O O Hf O O O O O O O O Hf Hf O Hf O O Hf O O O O O O O O O Hf Hf Hf Hf Hf Hf Hf O Hf O O O O O Hf Hf Hf Hf O O O Hf O O O Hf O O O Hf O O O O O Hf Hf O O O O Hf O Hf O O O O Dy O O O O O O O Dy Dy O O Ge Dy Ge O Dy Dy O", "tags": "001010011000010001111111000001010000111000110110110101100110010001101110211221221112112121212112221212111221111211212211222211222212122112121221111111111111111111111", "positions_angstrom": [[4.132, 8.754, 5.884], [2.688, 8.373, 5.183], [10.32, 8.91, 12.416], [7.721, 10.191, 6.246], [8.704, 9.078, 12.191], [3.812, 10.216, 6.492], [1.936, 1.716, 6.003], [4.072, 3.128, 10.108], [3.016, 9.215, 12.086], [5.612, 3.394, 6.596], [0.353, 2.418, 8.093], [10.269, 0.332, 6.599], [8.254, 7.881, 8.42], [9.28, 2.771, 10.28], [8.756, 3.938, 7.855], [3.432, 5.638, 8.303], [9.342, 2.672, 8.686], [2.532, 1.084, 10.89], [2.301, 6.606, 12.157], [6.801, 3.455, 10.501], [3.315, 7.742, 11.602], [5.408, 5.468, 10.346], [9.446, 5.727, 14.305], [1.357, 6.111, 9.785], [0.407, 1.832, 6.554], [3.043, 1.366, 8.272], [9.001, 9.326, 8.403], [4.945, 4.82, 6.173], [0.233, 7.231, 5.504], [0.071, 7.634, 11.436], [9.237, 6.753, 5.942], [3.373, 7.775, 9.968], [8.638, 3.799, 6.228], [2.546, 6.866, 8.928], [3.883, 5.871, 6.748], [1.753, 7.31, 6.03], [0.925, 6.271, 11.346], [6.189, 0.218, 11.371], [5.043, 0.763, 10.313], [9.83, 2.774, 5.727], [2.514, 5.866, 5.852], [5.71, 3.415, 8.201], [10.373, 3.357, 14.291], [9.786, 4.469, 13.29], [7.04, 8.724, 6.026], [6.039, 4.904, 12.866], [8.495, 3.684, 12.568], [8.46, 1.379, 8.208], [5.46, 3.892, 9.754], [7.406, 1.305, 11.632], [4.424, 7.41, 6.772], [7.737, 8.287, 11.17], [5.634, 8.903, 5.222], [5.804, 6.076, 11.807], [8.008, 2.781, 11.312], [9.16, 6.843, 7.565], [8.917, 5.226, 5.515], [3.668, 1.552, 9.845], [8.186, 7.362, 9.921], [3.354, 1.25, 6.704], [6.888, 8.104, 7.548], [0.194, 5.013, 12.027], [7.098, 3.296, 5.931], [4.581, 2.198, 6.192], [8.854, 0.055, 7.358], [2.479, 0.668, 13.627], [6.761, 9.404, 10.547], [1.863, 7.658, 7.649], [7.071, 7.117, 12.112], [4.716, 7.231, 12.258], [2.169, 0.131, 12.167], [8.114, 7.74, 5.28], [9.03, 1.554, 23.763], [3.569, 3.145, 16.294], [5.197, 5.079, 19.81], [6.221, 1.552, 23.813], [9.031, 5.056, 23.761], [2.603, 8.61, 20.088], [1.291, 3.303, 22.002], [3.786, 8.552, 23.764], [2.618, 1.519, 20.109], [1.995, 8.172, 16.23], [1.499, 1.691, 18.293], [10.325, 10.301, 23.39], [5.082, 3.482, 17.72], [4.159, 3.319, 19.718], [3.781, 1.559, 23.759], [2.634, 5.11, 20.125], [7.658, 1.554, 22.29], [5.124, 1.564, 19.612], [3.822, 6.802, 21.804], [2.721, 5.164, 16.443], [9.037, 8.555, 23.764], [8.017, 8.74, 15.51], [1.944, 1.84, 16.346], [3.778, 5.056, 23.765], [6.22, 5.052, 23.815], [3.816, 3.31, 21.804], [4.045, 6.767, 19.773], [5.075, 6.803, 23.39], [6.498, 8.476, 18.582], [2.41, 5.054, 22.288], [9.183, 3.298, 19.596], [9.274, 6.759, 19.597], [3.708, 7.01, 16.33], [6.541, 3.303, 22.001], [10.328, 6.803, 23.386], [0.145, 6.7, 17.816], [5.246, 9.971, 18.082], [5.176, 6.986, 17.875], [7.982, 1.541, 20.202], [9.067, 3.302, 21.807], [1.359, 8.513, 18.232], [1.446, 5.101, 18.369], [7.658, 5.054, 22.29], [3.959, 10.283, 19.657], [9.07, 10.302, 21.806], [0.971, 5.054, 23.811], [0.124, 3.444, 17.838], [9.057, 10.322, 19.768], [0.971, 1.552, 23.817], [6.227, 8.555, 23.816], [6.544, 10.302, 21.998], [5.07, 3.304, 23.388], [2.412, 10.313, 18.113], [7.864, 10.069, 18.058], [6.546, 6.804, 22.003], [5.078, 10.302, 23.388], [1.294, 10.304, 22.002], [3.821, 10.3, 21.807], [7.892, 6.938, 18.128], [9.071, 6.805, 21.804], [2.662, 3.347, 18.329], [2.413, 8.554, 22.29], [2.407, 1.554, 22.291], [2.672, 6.889, 18.281], [10.327, 9.535, 16.913], [1.297, 6.805, 21.996], [4.444, 8.746, 15.432], [10.321, 3.302, 23.39], [7.846, 8.556, 20.18], [7.662, 8.554, 22.291], [0.978, 8.552, 23.813], [10.328, 8.644, 19.59], [0.605, 10.221, 11.898], [5.768, 10.131, 12.812], [6.221, 1.474, 17.613], [7.967, 5.03, 20.062], [8.308, 1.181, 16.039], [4.558, 1.358, 16.224], [4.512, 3.726, 14.7], [0.176, 8.622, 13.938], [5.175, 8.469, 20.086], [7.932, 3.223, 18.055], [6.091, 8.487, 14.114], [9.154, 3.215, 16.003], [10.316, 1.32, 19.298], [7.163, 4.344, 15.715], [8.727, 10.051, 16.433], [6.656, 5.048, 18.078], [5.867, 4.781, 14.61], [10.449, 5.059, 19.789], [10.109, 7.42, 15.51], [2.971, 10.416, 15.545], [5.329, 6.396, 15.1]]}, "structure_after_r2SCAN": {"cell_angstrom": [10.5, 10.5, 29.0], "elements": "Si O Si O O O O O O Si O O Si O O O Si O O O Si O O O Si O O O O O Si O Si Si Si Si Si Si O O O O O Si Si O O O Si O O Si O Si Si O O Si O Si O O O O Si O O O O O Si O O Hf O O O O O O O O Hf Hf O Hf O O Hf O O O O O O O O O Hf Hf Hf Hf Hf Hf Hf O Hf O O O O O Hf Hf Hf Hf O O O Hf O O O Hf O O O Hf O O O O O Hf Hf O O O O Hf O Hf O O O O Dy O O O O O O O Dy Dy O O Ge Dy Ge O Dy Dy O", "tags": "001010011000010001111111000001010000111000110110110101100110010001101110211221221112112121212112221212111221111211212211222211222212122112121221111111111111111111111", "positions_angstrom": [[4.132, 8.754, 5.884], [2.688, 8.373, 5.183], [10.178, 8.952, 12.248], [7.721, 10.191, 6.246], [8.569, 9.085, 12.085], [3.812, 10.216, 6.492], [1.936, 1.716, 6.003], [4.004, 3.182, 10.075], [2.841, 9.294, 12.073], [5.612, 3.394, 6.596], [0.353, 2.418, 8.093], [10.269, 0.332, 6.599], [8.254, 7.881, 8.42], [9.21, 2.766, 10.278], [8.756, 3.938, 7.855], [3.432, 5.638, 8.303], [9.342, 2.672, 8.686], [2.424, 1.153, 10.783], [2.173, 6.669, 12.151], [6.711, 3.488, 10.512], [3.146, 7.825, 11.562], [5.343, 5.526, 10.214], [9.082, 5.929, 13.896], [1.351, 6.104, 9.779], [0.407, 1.832, 6.554], [3.043, 1.366, 8.272], [9.001, 9.326, 8.403], [4.945, 4.82, 6.173], [0.233, 7.231, 5.504], [-0.073, 7.576, 11.417], [9.237, 6.753, 5.942], [3.289, 7.854, 9.946], [8.638, 3.799, 6.228], [2.546, 6.866, 8.928], [3.883, 5.871, 6.748], [1.753, 7.31, 6.03], [0.829, 6.247, 11.314], [6.06, 0.218, 11.344], [4.958, 0.806, 10.284], [9.83, 2.774, 5.727], [2.514, 5.866, 5.852], [5.71, 3.415, 8.201], [10.093, 3.625, 14.415], [9.593, 4.553, 13.201], [7.04, 8.724, 6.026], [5.655, 4.88, 12.715], [8.361, 3.615, 12.562], [8.46, 1.379, 8.208], [5.401, 3.925, 9.717], [7.309, 1.272, 11.576], [4.424, 7.41, 6.772], [7.566, 8.261, 11.144], [5.634, 8.903, 5.222], [5.641, 6.104, 11.698], [7.907, 2.748, 11.266], [9.16, 6.843, 7.565], [8.917, 5.226, 5.515], [3.614, 1.608, 9.811], [8.079, 7.359, 9.908], [3.354, 1.25, 6.704], [6.888, 8.104, 7.548], [0.125, 4.956, 11.97], [7.098, 3.296, 5.931], [4.581, 2.198, 6.192], [8.854, 0.055, 7.358], [2.004, 0.809, 13.427], [6.566, 9.366, 10.542], [1.863, 7.658, 7.649], [6.91, 7.083, 12.075], [4.569, 7.296, 12.148], [1.933, 0.195, 11.98], [8.114, 7.74, 5.28], [8.155, 1.404, 23.384], [2.694, 2.958, 15.844], [4.354, 4.913, 19.455], [5.346, 1.402, 23.434], [8.156, 4.907, 23.381], [1.751, 8.461, 19.749], [0.416, 3.153, 21.622], [2.911, 8.403, 23.385], [1.767, 1.396, 19.736], [1.203, 8.03, 15.99], [0.639, 1.515, 17.915], [9.45, 10.151, 23.01], [4.22, 3.36, 17.32], [3.272, 3.186, 19.311], [2.906, 1.409, 23.38], [1.781, 4.918, 19.735], [6.783, 1.404, 21.911], [4.265, 1.441, 19.231], [2.947, 6.652, 21.425], [1.931, 5.04, 16.076], [8.162, 8.405, 23.384], [7.463, 8.65, 15.17], [1.044, 1.628, 15.981], [2.903, 4.907, 23.385], [5.345, 4.902, 23.435], [2.941, 3.16, 21.425], [3.231, 6.596, 19.42], [4.2, 6.653, 23.011], [5.662, 8.338, 18.244], [1.534, 4.904, 21.909], [8.336, 3.142, 19.225], [8.428, 6.616, 19.217], [2.925, 6.855, 16.023], [5.666, 3.154, 21.621], [9.453, 6.653, 23.006], [-0.671, 6.612, 17.452], [4.452, 9.851, 17.743], [4.353, 6.84, 17.564], [7.111, 1.382, 19.822], [8.192, 3.152, 21.427], [0.562, 8.374, 17.992], [0.608, 4.95, 17.969], [6.783, 4.904, 21.91], [3.143, 10.162, 19.292], [8.195, 10.152, 21.427], [0.096, 4.904, 23.432], [-0.737, 3.277, 17.508], [8.22, 10.194, 19.398], [0.096, 1.402, 23.438], [5.352, 8.405, 23.436], [5.669, 10.152, 21.618], [4.195, 3.154, 23.008], [1.634, 10.157, 17.787], [7.046, 9.941, 17.67], [5.671, 6.655, 21.624], [4.203, 10.152, 23.009], [0.419, 10.154, 21.622], [2.946, 10.15, 21.428], [7.043, 6.808, 17.776], [8.196, 6.655, 21.424], [1.8, 3.177, 17.889], [1.538, 8.405, 21.911], [1.532, 1.404, 21.911], [1.848, 6.719, 17.963], [9.626, 9.611, 16.704], [0.422, 6.655, 21.616], [3.645, 8.612, 15.131], [9.446, 3.152, 23.011], [6.986, 8.438, 19.813], [6.787, 8.404, 21.912], [0.102, 8.402, 23.434], [9.476, 8.491, 19.272], [0.444, 10.18, 11.535], [5.564, 10.184, 12.776], [5.362, 1.367, 17.257], [7.115, 4.88, 19.68], [7.572, 1.093, 15.652], [3.655, 1.193, 15.932], [3.838, 3.575, 14.36], [0.055, 8.888, 13.805], [4.318, 8.329, 19.734], [7.097, 3.05, 17.694], [5.448, 8.457, 13.998], [8.395, 3.109, 15.655], [9.478, 1.193, 18.991], [6.478, 4.275, 15.452], [8.014, 10.003, 16.133], [5.833, 4.894, 17.714], [5.156, 4.673, 14.375], [9.604, 4.933, 19.393], [9.573, 7.524, 15.178], [2.026, 10.185, 15.235], [4.594, 6.257, 14.894]]}, "notes_on_the_results": {"known_limit": "Where our DFT code holds a lanthanide's 4f shell in the core, it uses pslibrary's PAW files with an added f projector. That projector was set by agreement with VASP, so a repeat in VASP isn't wholly independent. "}, "run_times": ["melt and quench of 2 cells with the learned potential PET-MAD, 64 runs (165 atoms): 2,456 to 5,057 s each on 4 vCPUs (AMD EPYC, Intel Xeon).", "r²SCAN relaxation in our DFT code, 128 runs (165 atoms): 150 to 1,393 s each on 16 vCPUs (AMD EPYC, Intel Xeon).", "HSE06 single point in our DFT code, 3 runs (165 atoms): 461 to 1,679 s each on 16 vCPUs (AMD EPYC, Intel Xeon)."]}